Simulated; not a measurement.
{"film": "amorphous In–Ga–Zn oxide (In:Ga:Zn = 2:3:1)", "defect": "one added F", "series": "Added F atoms in amorphous In–Ga–Zn oxide (In:Ga:Zn = 2:3:1), from site to site", "method": "Plane-wave PAW DFT in our DFT code, at the one k-point (¼, ¼, ¼) and at the film's own fixed lattice. r²SCAN found the structures, with the middle of a smooth cutoff at 330 eV in the searches and then at 540 eV. HSE06, DD-PBE0 and HISS are single points at those structures, at 510 eV. DD-PBE0 has 1/ε∞ = 0.282 of exact exchange, by the film's calculated ε∞, and HISS is a double range-separated hybrid. An even number of electrons was relaxed without spin, and then tested for a lower magnetic state in r²SCAN, but not in the hybrids. \"HSE06, relaxed\" is no single point, but has each structure converged again in HSE06. At each charge DFT relaxed starting structures about the site. Where a first round of those gave a form of the wanted sort, with an even number of electrons, a learned potential proposed more. The lowest form of that sort was taken, which needn't be the lowest in the cell. Where hops were searched, it then settled, step by step, into any lower minimum that it reaches with its charge kept, either over less than 0.2 eV or, if that minimum is no hop away, by a way no higher than its lowest hop. The film wasn't annealed about it. Only the ion F⁻ was searched, between the film's atoms or in the place of an O that it pushes out. The first starts lay within about 3.5 Å of the chosen O, and were followed wherever they relaxed to. A formation energy has the Fermi level at the same method's conduction edge, counts F from ½F₂ at rest, and has Kumagai and Oba's correction for a charge's images. The edges are from a 2×2×2 mesh through Γ. Electrons that spread over more than a quarter of the atoms are the band's, and give no value. Atoms' charges and spins, lengths and harmonic wavenumbers are r²SCAN's, the last with all but the defect's own atoms held. A free energy adds the ideal gases, those atoms' modes and an O₂'s spin states, less the chosen O's three modes for each O of the film that those atoms include or replace, and no other change in the film's vibrations or edges. To see whether the glass itself had relaxed, each of r²SCAN's forms was undone and relaxed, which can miss a gain. A form one hop away wasn't, and may include one. It's the end of a hop that was recorded, and others may end lower. In, Ga and Zn count as bonded to O, F or N within 2.65, 2.35 and 2.5 Å, and to Cl within 0.35 more. Two anions are bonded within 2.1 Å, or 2.3 with Cl. A metal's count of O leaves out an added O₂. Its bond to O is broken or made if it passes that length by 0.15 Å on both sides. Coordinates are in Å from the middle of the defect's anions, or from the O that has most of a lone hole, as are a form's distances to the chosen site and to other forms. The film's change leaves out any atom that is added or taken out, with its bonds.", "film's_making": "The film is modelled by 8 cubic, periodic and stoichiometric cells of 174 atoms, with no surface and no hydrogen of their own. A learned potential cooled each from a melt, at 10 K/ps from 1,900 to 700 K, at no pressure. r²SCAN relaxed the cells to zero pressure, though a cube keeps a shear stress of about 1 GPa, and aged them: it put a vacancy (neutral, and +2) or a proton at each O, or a hydride beside each metal atom, relaxed, undid that and relaxed again, and kept any form that was over 0.04 eV lower with no O–O or metal–metal bond. A wider search can still find lower ones. A sputtered or ALD film isn't made so, and its structure may differ.", "known_errors": "At 30 sites of ten such defects in three compositions, r²SCAN's search was repeated with up to twice the starts and other random shakes. Of their 55 forms, 51 kept their energy within 0.05 eV. The other four differed by 0.3 to 0.5 eV (20 to 35% of r²SCAN's mean gap), two each way, so a search can miss a lower form. In cells four times as large, relaxed again in r²SCAN at the lower cutoff and with no new search, 55 formation energies moved by 0.13 eV, and 39 levels by 0.12 (root mean squares; both about 9% of that gap). Those of charged added O, of two holes and of two trapped electrons moved by up to 0.5. At the same structures, 16 r²SCAN levels differed in VASP by 0.04 eV, and 47 formation energies by 0.08 (root mean squares; 3 and 6% of that gap).", "lab_check": "No energy or level of this defect in an amorphous film was compared with a measurement, so those and their trends with composition are unchecked. In crystals, the enthalpies of making ZnF₂ and GaF₃ from their metals' oxides and F₂, with O₂ given off, were compared with measured ones, at 298 K and with r²SCAN's harmonic modes. HSE06's were 2.5% off (0.05 eV for each F; a root mean square), within our bar of 0.2 eV, r²SCAN's and DD-PBE0's 3%, and HISS's 6%. HSE06's gap of amorphous InGaZnO₄ is 21% under measured ones, and DD-PBE0's and HISS's are 8 to 9% over.", "cell": {"atoms": "In24 Ga36 Zn12 O102", "side_Å": 12.92, "film's_density_g/cm³": 5.81}, "site": "cell 8, site 117, an O that was chosen at random, apart from its cell's others", "cell's_gap_eV": {"r²SCAN": 1.4, "HSE06": 2.5, "DD-PBE0": 3.52, "HISS": 3.47, "HSE06, relaxed": 2.58}, "calculated_static_permittivity_in_the_correction": 12.9, "charges": [{"charge": "−1", "starting_structures": "45", "it_is": "a fluoride ion", "its_anions": [{"atom": "F", "its_metals_(and_how_many_O_each_has)": "In at 2.08 Å (6 O), In at 2.14 Å (5 O), In at 2.63 Å (6 O)", "Bader_charge_e": -0.8}], "from_the_chosen_site_Å": 4.66, "film's_change": {"furthest_move": "O by 0.72 Å", "move_over_0.5_Å": "3 O and 1 Zn", "bonds_broken": "1 Ga–O and 2 Zn–O", "bonds_made": "4 Zn–O"}, "atoms_within_3.5_Å_xyz": "F 0.00 0.00 0.00; In -1.97 -0.67 -0.07; In -0.20 2.07 0.51; O 1.42 1.32 1.56; O -0.37 -2.46 -0.45; In 2.61 0.17 0.35; O 2.08 -1.38 -0.88; O -1.30 -0.23 -2.34; In 0.51 -1.40 -2.24; O -2.23 1.61 -0.11; O 0.13 2.44 -1.59; Ga 1.29 -2.62 0.42; O -1.89 -1.47 1.95; O 2.08 -1.57 1.76; O -1.47 1.51 2.46; Ga -0.95 1.57 -2.87; O 2.83 1.73 -1.09", "its_own_atoms'_wavenumbers_cm⁻¹": [449, 377, 178], "formation_energy_eV": {"r²SCAN": -3.22, "HSE06": -3.09, "DD-PBE0": -3.56, "HISS": -3.68, "HSE06, relaxed": -3.11}, "of_which_the_images'_correction_in_r²SCAN_eV": 0.1, "to_add_for_a_free_energy_eV": {"against": "1 bar of F₂", "100 °C": 0.34}}], "note_on_the_runs": "A run of rough relaxations has up to four, with the time of all and the steps of the longest.", "run_times": ["rough r²SCAN relaxations of a search, in our DFT code, 14 runs (174 to 175 atoms): 76 to 2,295 s each on 4 vCPUs (AMD EPYC, Intel Xeon).", "relaxations with a learned potential, and not DFT (175 atoms): 8 s on one shared H100.", "r²SCAN relaxation and single point, in our DFT code, 3 runs (174 to 175 atoms): 215 to 652 s each on 8 vCPUs (AMD EPYC, Intel Xeon).", "single points in HSE06, DD-PBE0, HISS, with the search for lower states, in our DFT code, 2 runs (174 to 175 atoms): 42 s each on one H100.", "HSE06 relaxation and single point, in our DFT code, 2 runs (174 to 175 atoms): 24 s each on one H100.", "r²SCAN force constants by finite differences, in our DFT code, 2 runs (174 to 175 atoms): 222 to 464 s each on 8 vCPUs (AMD EPYC, Intel Xeon).", "the molecule F₂ in each method, with its modes, in our DFT code (2 atoms): 118 s on 8 vCPUs (AMD EPYC).", "single points in r²SCAN, HSE06, DD-PBE0, HISS, with the search for lower states, in our DFT code (174 atoms): 132 s on one H100.", "single points in HSE06, with the search for lower states, in our DFT code (174 atoms): 39 s on one H100."]}